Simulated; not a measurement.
{"formula": "Ga2O3", "space_group": "Pbcn", "property": "point defect", "of": {"defect": "F on O's site", "site": ["O", "4c", 0, 0.9525, 0.25]}, "method": {"name": "DD-RSH-CAM supercell at one k-point, with the atoms held where r²SCAN left them after a search in PBEsol, and corrected for its size", "program": "VASP 6.6.1, with our DFT code for the band gap and the permittivities, and pydefect 0.10.1 for the correction", "known_error": "Seventeen donors' levels were 0.19 eV from measured ones on average, but the six deeper than 0.1 eV were 0.4 off and the worst 1.7."}, "notes": ["Charges from +1 to −1 were calculated, in a supercell of 80 atoms whose images lie 10.0 Å apart. There, at one mean-value k-point, away from Γ, VASP relaxed eleven defect structures with PBEsol, and then, with r²SCAN, the best at each charge that the defect held. A relaxation stops, often at its first step in the second functional, once it is predicted to gain under 4 meV more in the first or 8 meV in the second, and that gain is counted. One that runs out of steps may have up to 50 meV left. The size correction (after Kumagai and Oba) uses a static permittivity of 13.2 to 19.3 by axis. Of two sites it is on the one that is lowest at a charge of +1, by 0.15 eV in PBEsol. Its other charges were started only there, and on another site its levels may differ.", "Only the nearest neighbours are listed, so longer bonds may be left out.", "The remaining notes are on the crystal's structure and ground state.", "The gap in r²SCAN is typically 20 to 30% too narrow, by our tests."], "caution": "Some of these results are doubtful; see the notes after them.", "structure": {"cell": {"a": 7.351, "b": 4.996, "c": 5.11}, "sites": [["Ga", "8d", 0.1138, 0.2473, 0.0286], ["O", "4c", 0, 0.9525, 0.25], ["O", "8d", 0.1538, 0.3925, 0.3971]], "relaxed_in": "r²SCAN", "starting_structure": "a calculated one from the Materials Cloud three-dimensional crystals database, as copied in the data set Massive Atomic Diversity"}, "values": {"host_band_gap_eV": 5.45, "stable_charges": [1, 0], "transition_levels": [{"charges": "+1/0", "above_valence_band_eV": 5.43, "below_conduction_band_eV": 0.01, "kind": "shallow donor"}]}, "ground_state": {"method": "r²SCAN", "program": "our DFT code", "energy_above_hull_meV_per_atom": 77, "magnetic_order": "none"}, "notes_on_the_results": {"notes": ["VASP then ran DD-RSH-CAM on two of the defect's structures and on the perfect cell, with the atoms held. Those are the states that were stable in r²SCAN or might become so, and the hybrid hasn't tested any other charge. The valence-band top is the perfect cell's highest level, moved by r²SCAN's step from its k-point to the true top, and the gap of 5.4 eV is DD-RSH-CAM's by our DFT code. DD-RSH-CAM's share of exact exchange falls from 100% at short range to 24% at long range, which is the inverse of the crystal's electronic permittivity, and is half way between at 0.3 Å.", "As the Fermi level rises through the gap, the defect's charge goes from +1 to 0. (+1/0) is shallow: no deeper state of its electron was found, and a hydrogen-like model with a calculated band mass of 0.24 free-electron masses binds it by roughly 0.013 eV. No negative state was found to be stable in the gap.", "Counting from the valence-band top, the study from r²SCAN's energies, in HSE06's gap of 4.3 eV, has (+1/0) shallow, about 0.013 eV from the conduction-band bottom by a hydrogen-like model.", "At a charge of +1, it has 4 Ga at 2.03 to 2.22 Å, where O had 4 Ga at 1.93 to 2.04 Å.", "In DD-RSH-CAM some of the charge is in a band at a charge of 0, so that state is left out.", "At a charge of −1 the extra electrons spread widely from each of the search's usual starting structures that settled in PBEsol, whose conduction band lies too low. So four distorted starting structures were relaxed again at a k-point where that band lies 1.06 eV higher. None gave a settled structure with those electrons localised in the gap. A DX centre isn't ruled out.", "These further numbers aren't settled. A state at a charge of 0 isn't counted, since some of the charge is in a band. If it is counted, then by DD-RSH-CAM's own states, at +1 and 0, (+1/0) lies 0.50 eV inside the conduction band. The energy of so spread an electron depends on the cell. At its one k-point, the perfect crystal's lowest empty level lies 1.15 eV above the conduction-band bottom, and the electron gains up to 0.47 eV by exchange with itself.", "A shallow level's depth isn't the hybrid's own, since the model takes its mass and permittivity from the study in r²SCAN. In our tests on nine oxides of Zn, Cd or main-group metals, DD-RSH-CAM's gap was always wider than the measured one, by 0.7 eV on average. So this gap may be too wide, and levels may lie nearer one edge or both than is given.", "The remaining notes are on the crystal's structure and ground state.", "The crystal lies 77 meV per atom above another structure of this formula, a measured one (COD 2004987) in space group C2/m."]}, "run_times": {"this_property": ["Our DFT code, r²SCAN DFPT permittivity and Born charges with their ground state (20 atoms, 75 k-points, further k-points of its own for the field's response): 19 s on 16 vCPUs (AMD EPYC).", "Our DFT code, RPA@r²SCAN dielectric matrix at one q-point with its ground state (20 atoms, 4 k-points, 783 empty bands, 150 eV screening cutoff): 21 s on 16 vCPUs (AMD EPYC).", "Our DFT code, DD-RSH-CAM single point (20 atoms, 36 k-points): 53 s on 16 vCPUs (Intel Xeon Platinum 8375C).", "Our DFT code, DD-RSH-CAM's screened stand-in single point with band energies (20 atoms, 36 k-points, bands at 4 k-points): 62 s on 16 vCPUs (AMD EPYC).", "Our DFT code, r²SCAN single point (20 atoms, 75 k-points): 8 s on 4 vCPUs (AMD EPYC).", "Our DFT code, HSE06 single point with band energies (20 atoms, 36 k-points, bands at 4 k-points): 67 s on 16 vCPUs (AMD EPYC).", "Our DFT code, r²SCAN single point with band energies (20 atoms, 96 k-points, bands at 4 k-points): 11 s on 4 vCPUs (AMD EPYC).", "Our DFT code, r²SCAN DFPT Γ-point phonons, permittivity and Born charges with their ground state (20 atoms, 75 k-points, further k-points of its own for the field's response): 37 s on 16 vCPUs (AMD EPYC).", "pydefect, finite-size charge corrections, 11 runs: 2 to 3 s each on 4 vCPUs (AMD EPYC), summing to 25 s.", "Its runs, timed or not, include those on the perfect crystal, and the semilocal search for the defect's structures."]}}